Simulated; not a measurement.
{"formula": "Ag3TeSe2", "space_group": "P2_1/m", "property": "band gap", "method": {"name": "HSE06, without phonons or spin–orbit coupling, but for the values that name the coupling", "program": "dft", "known_error": "In our tests HSE06 closed several narrow gaps, of up to 0.3 eV, and an optical one of 0.75 eV. A zero can also be false where the real crystal has a lower symmetry."}, "notes": ["The calculation keeps the crystal's symmetry, so it could miss a gap that needs orbitals or charges to order, or atoms to pair."], "structure": {"cell": {"a": 7.438, "b": 4.438, "c": 9.333, "beta": 108.77}, "sites": [["Ag", "2e", 0.0415, 0.25, 0.1105], ["Ag", "2e", 0.0646, 0.25, 0.4381], ["Ag", "2e", 0.4417, 0.25, 0.9015], ["Te", "2e", 0.7084, 0.25, 0.517], ["Se", "2e", 0.7249, 0.25, 0.1974], ["Se", "2e", 0.7584, 0.25, 0.8151]], "relaxed_in": "r²SCAN+rVV10", "starting_structure": "a calculated one from the Alexandria database"}, "values": {"band_gap_eV": 0.0, "band_gap_with_spin_orbit_eV": 0.0}, "ground_state": {"method": "r²SCAN+rVV10", "program": "dft", "energy_above_hull_meV_per_atom": 68, "band_gap_eV": 0.0, "band_gap_with_spin_orbit_eV": 0.0, "magnetic_order": "none"}, "notes_on_the_results": {"notes": ["When HSE06 is made self-consistent with spin–orbit coupling, there is still no gap.", "The remaining notes are on the crystal's structure and ground state.", "The crystal's relaxation began in space group P-1 with 12 atoms in the primitive cell, and ended within 0.03 Å of the higher symmetry of space group P2_1/m."]}, "run_times": {"this_property": ["HSE06 single point with band energies (12 atoms, 64 k-points, bands at 4 k-points): 38 s on 32 vCPUs (AMD EPYC).", "HSE06 single point (12 atoms, 64 k-points): 31 s on 32 vCPUs (AMD EPYC).", "r²SCAN+SOC single point with band energies (12 atoms, 96 k-points, with a search for the band edges over many further k-points): 60 s on 16 vCPUs (AMD EPYC).", "HSE06+SOC single point with band energies (12 atoms, 64 k-points, bands at 2 k-points): 11 min on 16 vCPUs (AMD EPYC).", "r²SCAN single point (12 atoms, 36 k-points): 14 s on 4 vCPUs (AMD EPYC).", "r²SCAN single point (12 atoms, 336 k-points): 26 s on 16 vCPUs (AMD EPYC).", "r²SCAN single point with band energies (12 atoms, 168 k-points, bands at 388 k-points): 29 s on 16 vCPUs (AMD EPYC).", "Together these used 4.0 vCPU-hours."]}}